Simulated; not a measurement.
{"series": "Adatoms on Mo(110) under 1.5% of biaxial compression", "what_changes": "the adatom", "about": "These values are gathered from the members' own records, and the series may have further members that aren't given here. A pair of members is compared in the methods that have both. The methods disagree on it if two put it in opposite orders, each by more than any stated margin, and it's otherwise too close to tell if one is within that margin. Signs are counted likewise. A percentage is null where the mean size is within the margin. Agreement between methods doesn't show that they're right.", "quantities": [{"quantity": "barrier for hopping, in the easiest direction, in eV", "methods_and_checks": ["Plane-wave PAW in the DFT code. Sites and paths were searched on a learned potential that was corrected to each member's first method, and were converged in every semilocal one, while any hybrid's values are single points. A barrier for hopping is the highest saddle on the lowest route that was found from the adatom's lowest site to a copy of it, less that site's energy. On flat faces, mostly of metals, r²SCAN+rVV10's barriers have a median error of 26% against 87 measurements, which misses our mark of 20%. No strained, capped, alloyed or partly covered metal was among them."], "members": [{"member": "Al", "r²SCAN+rVV10": 0.496, "PBEsol": 0.461, "RPBE": 0.44}, {"member": "Ti", "r²SCAN+rVV10": 0.364, "PBEsol": 0.305, "RPBE": 0.325}, {"member": "Mn", "r²SCAN+rVV10": 0.266, "PBEsol": 0.305, "RPBE": 0.254}, {"member": "Co", "note": "Its own record lists a doubt.", "r²SCAN+rVV10": 0.371, "PBEsol": 0.55, "RPBE": 0.447}, {"member": "Ni", "r²SCAN+rVV10": 0.424, "PBEsol": 0.441, "RPBE": 0.382}, {"member": "Cu", "r²SCAN+rVV10": 0.255, "PBEsol": 0.26, "RPBE": 0.202}, {"member": "Mo", "r²SCAN+rVV10": 0.585, "PBEsol": 0.592, "RPBE": 0.558}, {"member": "Ru", "r²SCAN+rVV10": 0.74, "PBEsol": 0.765, "RPBE": 0.7}, {"member": "Ag", "r²SCAN+rVV10": 0.181, "PBEsol": 0.185, "RPBE": 0.134}, {"member": "Ta", "r²SCAN+rVV10": 0.523, "PBEsol": 0.511, "RPBE": 0.496}, {"member": "W", "r²SCAN+rVV10": 0.707, "PBEsol": 0.702, "RPBE": 0.671}, {"member": "Ir", "r²SCAN+rVV10": 0.815, "PBEsol": 0.83, "RPBE": 0.745}, {"member": "Pt", "r²SCAN+rVV10": 0.594, "PBEsol": 0.591, "RPBE": 0.508}, {"member": "Au", "r²SCAN+rVV10": 0.24, "PBEsol": 0.235, "RPBE": 0.168}], "agreement": {"margin": 0.02, "all methods": {"on_each_member's_sign": {"agree": 14, "disagree": 0}, "on_each_pair's_order": {"agree": 81, "disagree": 3, "too_close_to_tell": 7}}, "PBEsol against r²SCAN+rVV10": {"on_each_member's_sign": {"agree": 14, "disagree": 0}, "on_each_pair's_order": {"agree": 82, "disagree": 3, "too_close_to_tell": 6}, "mean_difference": 0.0123, "mean_absolute_difference_as_percent_of_the_mean_size": 6.2, "mean_absolute_difference_in_changes_between_members_as_percent_of_their_mean_size": 20.8}, "RPBE against r²SCAN+rVV10": {"on_each_member's_sign": {"agree": 14, "disagree": 0}, "on_each_pair's_order": {"agree": 84, "disagree": 1, "too_close_to_tell": 6}, "mean_difference": -0.0379, "mean_absolute_difference_as_percent_of_the_mean_size": 10.4, "mean_absolute_difference_in_changes_between_members_as_percent_of_their_mean_size": 15.9}}}, {"quantity": "adsorption energy, in eV", "methods_and_checks": ["Plane-wave PAW in the DFT code. Sites and paths were searched on a learned potential that was corrected to each member's first method, and were converged in every semilocal one, while any hybrid's values are single points. An adsorption energy is from the clean slab and the free atom, and is negative where the atom binds. Against 26 measured adsorption energies of metal atoms, nearly all on metals, r²SCAN+rVV10's median error is 26% (0.53 eV; always guessing the measured median gives 15%), and it binds too strongly in 21. That misses our mark of 10%."], "members": [{"member": "Al", "r²SCAN+rVV10": -4.175, "PBEsol": -4.179, "RPBE": -3.507}, {"member": "Ti", "r²SCAN+rVV10": -4.838, "PBEsol": -5.627, "RPBE": -4.666}, {"member": "Mn", "r²SCAN+rVV10": -3.324, "PBEsol": -3.705, "RPBE": -2.858}, {"member": "Co", "note": "Its own record lists a doubt.", "r²SCAN+rVV10": -4.217, "PBEsol": -5.233, "RPBE": -3.943}, {"member": "Ni", "r²SCAN+rVV10": -4.49, "PBEsol": -5.213, "RPBE": -4.102}, {"member": "Cu", "r²SCAN+rVV10": -3.75, "PBEsol": -3.73, "RPBE": -2.938}, {"member": "Mo", "r²SCAN+rVV10": -4.782, "PBEsol": -5.85, "RPBE": -4.64}, {"member": "Ru", "r²SCAN+rVV10": -6.196, "PBEsol": -7.192, "RPBE": -5.757}, {"member": "Ag", "r²SCAN+rVV10": -3.084, "PBEsol": -3.044, "RPBE": -2.259}, {"member": "Ta", "r²SCAN+rVV10": -7.016, "PBEsol": -7.641, "RPBE": -6.356}, {"member": "W", "r²SCAN+rVV10": -6.422, "PBEsol": -7.261, "RPBE": -6.02}, {"member": "Ir", "r²SCAN+rVV10": -7.414, "PBEsol": -8.133, "RPBE": -6.682}, {"member": "Pt", "r²SCAN+rVV10": -6.667, "PBEsol": -6.897, "RPBE": -5.689}, {"member": "Au", "r²SCAN+rVV10": -4.139, "PBEsol": -4.062, "RPBE": -3.14}], "agreement": {"margin": 0.02, "all methods": {"on_each_member's_sign": {"agree": 14, "disagree": 0}, "on_each_pair's_order": {"agree": 87, "disagree": 3, "too_close_to_tell": 1}}, "PBEsol against r²SCAN+rVV10": {"on_each_member's_sign": {"agree": 14, "disagree": 0}, "on_each_pair's_order": {"agree": 87, "disagree": 3, "too_close_to_tell": 1}, "mean_difference": -0.518, "mean_absolute_difference_as_percent_of_the_mean_size": 10.7, "mean_absolute_difference_in_changes_between_members_as_percent_of_their_mean_size": 30.0}, "RPBE against r²SCAN+rVV10": {"on_each_member's_sign": {"agree": 14, "disagree": 0}, "on_each_pair's_order": {"agree": 89, "disagree": 2}, "mean_difference": 0.568, "mean_absolute_difference_as_percent_of_the_mean_size": 11.3, "mean_absolute_difference_in_changes_between_members_as_percent_of_their_mean_size": 20.1}}}]}